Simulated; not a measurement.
{"material": "amorphous SiO₂/largely crystalline HfO₂ with an oxide layer of 75% Zr and 25% Y", "family": "dipole layers between amorphous silica and largely crystalline hafnia", "design": {"dopant": "Y", "codopant": "Zr", "share": 75}, "added_cations_1e14_per_cm2": {"Y": 1.81, "Zr": 5.44}, "method": "Learned potentials made this structure. NEP89 quenched the two films, and PET-MAD relaxed them, and then, with every mass set to 25 u, melted the middle of the stack at 5000 K, held it at 3200 K for 4.5 ps, cooled it to 1400 K in 9 ps and then to 100 K, and relaxed it. r²SCAN at 500 eV (PAW, Γ point, dipole correction) then relaxed it for up to 12 steps, towards 0.12 eV/Å. Atoms tagged 0 stayed where the potentials put them, and those tagged 2 moved as one body. The undoped stacks' and crystalline oxides' values were calculated beforehand in the DFT code, with the same PAW files. A threshold shift is the vacuum step of a blank, which is the same stack with a layer of HfO₂, less this stack's.", "check_against_measurements": "This method missed its check: for six elements, differences between mean shifts were 0.32 V off, where 0.25 was allowed and predicting no change gives 0.44. That supports a large change's direction, and not its size. The other quantities are unchecked. Measured with Y alone, in other stacks: −0.14 V for 0.1 nm of its oxide, and −0.22 V for 0.7 nm (Zheng et al., IEEE Transactions on Electron Devices, 2022). No measured shift was compared for Zr.", "limits": "There is no silicon channel, gate metal or fixed charge, and the layer was put at the interface by hand. The potentials have no explicit long-range electrostatics. PET-MAD's energies favour large dipoles more than r²SCAN's do, so it probably exaggerates differences between layers. The slab's free faces can set its gap. The melt's height is fixed by an assumed volume for each oxide, which the added thickness mostly repeats.", "note": "This is one small glass. Its step scatters from glass to glass by 0.6 to 1.2 V, depending on the layer, so only the mean of many is a prediction. A state's shares are as the DFT code divides it among the atoms, and another division would give other shares.", "zero_of_the_shifts": "The blank only adds HfO₂ to HfO₂, which should shift nothing, yet its vacuum step lies 0.26 ± 0.05 V from that of the stack with no layer, for an unknown cause. So the zero of these shifts is unsure by about that much, and those from the blank were mostly more negative than the measured ones. This layer's mean shift is negative from the blank and positive from the stack with no layer, so the calculation doesn't show which way it moves a threshold.", "threshold_shift_of_all_cells_V": {"mean": -0.12, "standard_error": 0.061, "cells": 127, "mean_from_the_stack_with_no_layer": 0.141}, "r2SCAN": {"vacuum_step_hafnia_less_silica_eV": -2.26, "slab_gap_eV": 3.627, "highest_filled_state_shares": {"Si": 0.01, "O": 0.95, "Hf": 0.03, "Zr": 0.01, "Y": 0.0}, "lowest_empty_state_shares": {"Si": 0.0, "O": 0.39, "Hf": 0.6, "Zr": 0.0, "Y": 0.0}, "threshold_shift_V": 0.633, "largest_force_left_eV_per_angstrom": 0.228, "dopants": {"Y": {"effective_coordination_number": 5.92, "oxygen_bond_angstrom": 2.309, "share_of_its_oxygens_on_Si": 0.46, "share_of_its_oxygens_on_Hf": 0.62}, "Zr": {"effective_coordination_number": 5.48, "oxygen_bond_angstrom": 2.068, "share_of_its_oxygens_on_Si": 0.41, "share_of_its_oxygens_on_Hf": 0.55}}, "Si_O_Si_bridges": 39, "oxygens_on_one_Si": 18, "O_O_bonds": 0}, "structure_from_the_learned_potentials": {"cell_angstrom": [10.5, 10.5, 29.0], "elements": "Si Si O O Si O O Si O Si Si Si O O O O Si Si O O O O Si O O O O O Si O Si O O O O O Si O Si O Si O O O O O O O O O Si O Si Si Si Si O Si O O O O O Si Si O O O O O O Si O O O O O O Hf O O O O O Hf O O Hf O Hf O O Hf O O O Hf Hf O Hf Hf O O Hf O O O O Hf Hf O Hf Hf Hf O O O O Hf O O O O O O O Hf O Hf Hf O O Hf O O O O Hf Hf Hf O Hf O O O Zr O O Y O Y Zr O O O Zr Zr O Zr O O O O O Zr O O", "tags": "10011110111001011101001010100101101010011100011111101000111000010011101011221221211222222111112112122221121222212121111222111111212221212121112211111111111111111111111", "positions_angstrom": [[3.323, 5.351, 16.281], [10.06, 7.42, 6.214], [2.42, 7.739, 7.353], [3.601, 7.9, 9.63], [0.438, 0.097, 13.166], [0.772, 3.478, 9.442], [8.224, 6.699, 12.418], [6.4, 3.985, 6.761], [3.062, 5.919, 14.765], [2.967, 1.472, 11.986], [10.469, 3.968, 13.624], [7.18, 6.887, 5.908], [9.618, 8.591, 7.266], [5.474, 9.897, 10.295], [2.889, 2.609, 8.277], [0.902, 9.53, 9.883], [10.318, 3.971, 10.618], [7.594, 4.453, 9.576], [6.654, 5.325, 5.818], [9.535, 8.078, 10.75], [2.307, 5.9, 5.557], [6.117, 7.909, 5.177], [8.265, 5.014, 15.122], [0.992, 3.598, 6.751], [4.145, 4.3, 9.86], [8.722, 7.001, 5.348], [9.979, 0.192, 11.796], [6.251, 1.048, 8.324], [8.091, 9.01, 7.631], [0.193, 6.256, 18.506], [3.432, 8.661, 8.203], [3.22, 3.049, 12.124], [10.457, 3.255, 12.1], [0.709, 1.144, 8.198], [8.824, 3.504, 10.146], [4.889, 4.062, 7.33], [8.966, 6.585, 11.001], [2.571, 5.163, 8.031], [4.986, 8.916, 5.802], [2.286, 6.843, 11.769], [1.712, 0.271, 9.226], [2.374, 1.045, 10.503], [0.806, 8.001, 5.31], [0.138, 6.085, 6.975], [6.625, 2.439, 6.179], [6.394, 9.308, 12.737], [7.304, 1.118, 10.816], [5.911, 3.524, 13.244], [0.726, 3.049, 14.683], [7.948, 6.018, 9.858], [3.663, 7.433, 11.182], [2.778, 10.134, 8.195], [0.014, 9.247, 11.184], [1.266, 2.675, 8.086], [3.678, 4.028, 8.397], [6.469, 0.862, 6.7], [4.794, 6.347, 11.624], [5.125, 9.836, 11.889], [7.323, 3.929, 15.892], [7.447, 4.266, 7.96], [7.717, 10.283, 6.644], [4.834, 8.659, 7.408], [3.55, 8.438, 5.116], [6.74, 0.197, 9.649], [1.484, 5.181, 6.805], [7.299, 7.582, 7.394], [10.245, 5.566, 10.866], [7.822, 9.58, 9.116], [0.539, 5.459, 13.465], [5.354, 0.035, 5.775], [3.911, 8.773, 12.079], [2.321, 7.546, 5.738], [10.021, 4.275, 19.981], [8.178, 7.854, 20.219], [3.684, 4.372, 23.833], [6.129, 7.867, 23.881], [7.855, 0.727, 20.131], [6.449, 6.115, 22.069], [7.566, 0.867, 22.349], [5.892, 9.678, 18.416], [3.728, 6.112, 21.873], [4.806, 4.653, 16.322], [3.768, 2.176, 15.057], [8.983, 9.614, 21.872], [7.566, 4.366, 22.355], [8.937, 7.867, 23.83], [3.683, 0.868, 23.824], [2.317, 7.864, 22.35], [6.124, 0.862, 23.874], [3.723, 2.621, 19.68], [4.908, 4.203, 19.292], [2.861, 9.327, 18.709], [8.959, 9.512, 19.21], [6.778, 9.187, 15.472], [8.93, 0.869, 23.825], [10.087, 0.499, 14.45], [7.432, 7.933, 13.786], [10.231, 6.114, 23.458], [8.344, 0.376, 17.426], [2.318, 4.366, 22.355], [4.982, 9.613, 23.452], [6.448, 2.617, 22.067], [1.203, 9.615, 22.071], [6.2, 8.186, 17.129], [5.746, 2.312, 17.167], [6.128, 4.362, 23.884], [1.789, 0.202, 16.553], [8.976, 2.62, 21.873], [4.98, 6.113, 23.46], [2.314, 0.867, 22.353], [3.727, 2.623, 21.874], [8.932, 5.998, 19.609], [7.569, 7.864, 22.354], [2.603, 8.474, 16.857], [1.198, 6.114, 22.064], [2.616, 0.838, 20.283], [2.917, 6.509, 17.385], [0.186, 9.147, 18.222], [9.369, 2.372, 19.726], [8.935, 4.372, 23.83], [3.73, 9.612, 21.868], [1.197, 2.615, 22.063], [5.176, 1.184, 19.837], [5.817, 6.454, 18.229], [2.332, 4.171, 20.118], [10.311, 0.566, 19.836], [4.379, 9.765, 19.883], [8.203, 8.303, 17.664], [10.23, 9.614, 23.46], [5.382, 6.019, 20.127], [0.879, 7.863, 23.88], [0.873, 0.867, 23.882], [4.979, 2.615, 23.459], [8.177, 5.543, 17.869], [0.878, 4.363, 23.881], [9.037, 8.642, 14.656], [3.686, 7.866, 23.823], [1.104, 4.464, 18.566], [10.228, 2.616, 23.457], [8.337, 0.012, 15.412], [7.206, 4.948, 20.207], [6.689, 1.148, 18.428], [6.453, 9.614, 22.061], [8.976, 6.117, 21.872], [9.668, 5.462, 15.718], [4.745, 4.356, 11.693], [2.172, 4.217, 16.742], [2.842, 2.045, 18.021], [9.882, 7.376, 16.617], [7.212, 1.418, 14.515], [7.684, 2.55, 12.262], [2.079, 2.168, 15.943], [8.793, 4.098, 13.79], [1.263, 7.955, 15.447], [7.762, 2.88, 18.671], [1.403, 0.453, 18.58], [1.718, 6.934, 13.678], [0.784, 8.969, 12.693], [5.673, 2.753, 15.117], [0.339, 2.551, 18.244], [4.392, 8.496, 16.263], [7.264, 6.328, 15.001], [6.539, 3.944, 10.712], [1.847, 0.901, 13.08], [6.529, 4.412, 17.786], [4.428, 0.766, 12.292], [4.908, 7.914, 20.311]]}, "structure_after_r2SCAN": {"cell_angstrom": [10.5, 10.5, 29.0], "elements": "Si Si O O Si O O Si O Si Si Si O O O O Si Si O O O O Si O O O O O Si O Si O O O O O Si O Si O Si O O O O O O O O O Si O Si Si Si Si O Si O O O O O Si Si O O O O O O Si O O O O O O Hf O O O O O Hf O O Hf O Hf O O Hf O O O Hf Hf O Hf Hf O O Hf O O O O Hf Hf O Hf Hf Hf O O O O Hf O O O O O O O Hf O Hf Hf O O Hf O O O O Hf Hf Hf O Hf O O O Zr O O Y O Y Zr O O O Zr Zr O Zr O O O O O Zr O O", "tags": "10011110111001011101001010100101101010011100011111101000111000010011101011221221211222222111112112122221121222212121111222111111212221212121112211111111111111111111111", "positions_angstrom": [[3.21, 5.477, 16.077], [10.06, 7.42, 6.214], [2.42, 7.739, 7.353], [3.61, 7.863, 9.6], [0.343, 0.157, 13.146], [0.756, 3.518, 9.387], [8.097, 6.552, 12.247], [6.4, 3.985, 6.761], [2.938, 6.067, 14.574], [2.932, 1.453, 11.978], [10.559, 3.994, 13.501], [7.18, 6.887, 5.908], [9.618, 8.591, 7.266], [5.362, 9.929, 10.193], [2.889, 2.609, 8.277], [0.852, 9.521, 9.844], [10.312, 4.07, 10.524], [7.56, 4.503, 9.548], [6.654, 5.325, 5.818], [9.428, 8.152, 10.784], [2.307, 5.9, 5.557], [6.117, 7.909, 5.177], [8.548, 4.804, 15.252], [0.992, 3.598, 6.751], [4.125, 4.346, 9.855], [8.722, 7.001, 5.348], [9.955, 0.288, 11.731], [6.251, 1.048, 8.324], [8.091, 9.01, 7.631], [-0.047, 6.734, 18.225], [3.432, 8.661, 8.203], [3.209, 3.031, 12.1], [10.521, 3.363, 11.978], [0.709, 1.144, 8.198], [8.804, 3.575, 10.141], [4.889, 4.062, 7.33], [8.914, 6.623, 10.882], [2.571, 5.163, 8.031], [4.986, 8.916, 5.802], [2.182, 6.829, 11.652], [1.693, 0.257, 9.212], [2.324, 1.024, 10.507], [0.806, 8.001, 5.31], [0.138, 6.085, 6.975], [6.625, 2.439, 6.179], [6.351, 9.192, 12.495], [7.25, 1.093, 10.814], [5.985, 3.617, 13.158], [0.939, 3.092, 14.434], [7.931, 6.075, 9.711], [3.594, 7.408, 11.146], [2.778, 10.134, 8.195], [-0.058, 9.317, 11.142], [1.266, 2.675, 8.086], [3.678, 4.028, 8.397], [6.469, 0.862, 6.7], [4.734, 6.361, 11.665], [5.039, 9.804, 11.787], [7.31, 3.958, 15.843], [7.447, 4.266, 7.96], [7.717, 10.283, 6.644], [4.834, 8.659, 7.408], [3.55, 8.438, 5.116], [6.695, 0.18, 9.633], [1.484, 5.181, 6.805], [7.299, 7.582, 7.394], [10.239, 5.667, 10.723], [7.79, 9.565, 9.119], [0.335, 5.581, 13.473], [5.354, 0.035, 5.775], [3.805, 8.77, 12.023], [2.321, 7.546, 5.738], [9.814, 4.625, 19.515], [7.913, 8.213, 19.816], [3.424, 4.734, 23.465], [5.87, 8.228, 23.513], [7.629, 1.058, 19.849], [6.189, 6.476, 21.701], [7.306, 1.228, 21.981], [5.569, 10.114, 18.051], [3.468, 6.473, 21.505], [4.776, 5.021, 16.069], [3.912, 2.083, 14.797], [8.723, 9.976, 21.504], [7.307, 4.727, 21.987], [8.677, 8.228, 23.462], [3.423, 1.229, 23.456], [2.058, 8.225, 21.982], [5.864, 1.224, 23.506], [3.429, 2.973, 19.282], [4.652, 4.553, 19.011], [2.469, 9.487, 18.61], [8.724, 9.865, 18.842], [6.478, 9.069, 15.13], [8.671, 1.23, 23.457], [9.921, 0.545, 14.39], [7.32, 7.816, 13.591], [9.971, 6.476, 23.09], [8.06, 0.732, 17.206], [2.058, 4.727, 21.987], [4.723, 9.974, 23.084], [6.188, 2.978, 21.698], [0.943, 9.977, 21.703], [5.823, 8.504, 16.929], [5.457, 2.704, 17.039], [5.868, 4.723, 23.516], [1.678, 0.204, 16.261], [8.717, 2.981, 21.504], [4.72, 6.474, 23.092], [2.054, 1.228, 21.985], [3.468, 2.984, 21.506], [8.738, 6.354, 19.299], [7.309, 8.226, 21.986], [2.135, 8.627, 16.761], [0.939, 6.475, 21.696], [2.334, 1.2, 19.953], [2.494, 6.484, 17.205], [-0.067, 9.48, 17.859], [9.231, 2.711, 19.371], [8.675, 4.734, 23.462], [3.471, 9.974, 21.5], [0.938, 2.976, 21.695], [4.914, 1.541, 19.63], [5.562, 6.769, 17.929], [2.03, 4.458, 19.625], [10.072, 0.854, 19.549], [4.08, 10.139, 19.536], [7.956, 8.764, 17.166], [9.97, 9.975, 23.092], [5.095, 6.381, 19.817], [0.62, 8.224, 23.512], [0.614, 1.228, 23.514], [4.72, 2.976, 23.091], [7.94, 6.006, 17.538], [0.618, 4.724, 23.513], [8.85, 8.723, 14.317], [3.427, 8.227, 23.455], [0.832, 4.878, 17.956], [9.969, 2.977, 23.089], [8.142, -0.076, 15.304], [6.947, 5.332, 19.829], [6.434, 1.521, 18.255], [6.194, 9.975, 21.693], [8.717, 6.478, 21.504], [9.901, 5.049, 16.126], [4.713, 4.366, 11.684], [2.261, 4.176, 16.485], [2.791, 1.989, 17.67], [9.458, 7.382, 16.27], [7.112, 1.372, 14.387], [7.716, 2.587, 12.151], [2.207, 2.126, 15.651], [8.944, 3.914, 13.892], [0.931, 7.962, 15.296], [7.561, 3.233, 18.456], [1.144, 0.723, 18.282], [1.571, 7.053, 13.544], [0.708, 9.039, 12.645], [5.739, 2.772, 14.968], [0.232, 2.762, 17.938], [3.96, 8.626, 16.215], [7.924, 6.282, 14.884], [6.514, 3.981, 10.667], [1.797, 0.91, 13.092], [6.318, 4.745, 17.576], [4.377, 0.723, 12.26], [4.71, 8.302, 19.938]]}, "run_times": ["melt and quench of 2 cells with the learned potential PET-MAD, 64 runs (167 atoms): 2,131 to 6,857 s each on 4 vCPUs (AMD EPYC, Intel Xeon).", "r²SCAN relaxation, 127 runs (167 atoms): 118 to 1,053 s each on 16 vCPUs (AMD EPYC, Intel Xeon).", "HSE06 single point, 4 runs (167 atoms): 379 to 1,100 s each on 16 vCPUs (AMD EPYC)."]}